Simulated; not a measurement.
{"material": "amorphous Mg₀.₆Hf₀.₄O₁.₄ on Si₃Ge", "family": "amorphous insulators on silicon, germanium and other cubic channels", "design": {"channel": "Si3Ge", "host": "Mg", "guest": "Hf", "share": 0.4, "nitrogen": 0}, "what": "one periodic stack of amorphous Mg₀.₆Hf₀.₄O₁.₄ and Si₃Ge(001), with two interfaces", "formula": "Hf22Mg33Ge24O93Si64", "method": "A stack is periodic, with two abrupt interfaces on Si₃Ge(001), and has no native oxide, interlayer, hydrogen or fixed charge. The insulator has just enough extra anions to take the electrons of the faces' cut bonds. The channel is an unstrained, ordered cell of eight atoms, and not a random alloy. The insulator was melted and quenched between the faces by the learned potential PET-MAD, with every mass set to 25 u, under restraints that keep the channel whole, its back bonds free of anions, the anions apart and the film unpolarised. Then r²SCAN relaxed it for up to about eight steps at one k-point, with the channel's inner planes held, and lined up the two sides by the potentials at their atoms. The insulator's edges are medians over 6 cells of the glass alone, which PET-MAD quenched and r²SCAN relaxed. They are from PBE0 with 1/ε∞ of exact exchange, in one snapshot of PET-MAD's zero-point and 300 K vibrations. The channel's edges are HSE06's at r²SCAN's lattice, with the valence edge raised as spin–orbit coupling raises r²SCAN's. The code is our DFT code, but for the channel's lattice and spin–orbit shift and the glass's ε∞, which are VASP's.", "check_against_measurements": {"summary": "This method failed its check, against internal photoemission from one group on 12 channels and photoemission from seven groups on silicon. Between channels, a change in the insulator's conduction edge over the channel's valence edge was 0.68 eV off (root mean square), where 0.5 was allowed and predicting no change gives 0.70. A change of insulator was 0.69 eV off for electrons, against 0.64, and 0.87 for holes, against 0.92. Without silica, both were about twice as far off as predicting no change. Against internal photoemission, the conduction edges of insulators other than silica lay 0.5 eV too low on silicon, on average, and 0.5 eV too high on germanium. Barriers for holes were 0.7 eV too high on average, and Al₂O₃'s and HfO₂'s on silicon 0.9 to 2.3 eV too high. Nine of the alloy channels weren't compared, SiGe among them. The channel's gap, which the barrier for electrons subtracts, is unchecked, as are the density, the permittivity and the bonds.", "properties": {}}, "caveats": ["The potential feels no long-range field, and it sets where the ions near the interface end up, and so the interface's dipole. Melting eight pairs again in r²SCAN moved their mean barriers by up to 0.7 eV, and the standard errors leave that out.", "A stack has a gap if r²SCAN gives it over 0.3 eV at its one k-point. The others are averaged in, and the mean is unsound if they are the majority.", "By our own rule, a cell is partly crystallised if its cations' strongest Bragg peak is over half a perfect crystal's. Glassy ones have 0.15 to 0.4 of it, and some lie between.", "The hybrid's gaps of these glasses can miss those of real films by about 2 eV either way. Silica's is 9.9 eV against a measured 8.9 (Afanas'ev and Stesmans, 2000)."], "against_photoemission": "This very pair wasn't compared. In the check's MgO on Si, the insulator's conduction edge over the channel's valence edge is 0.80 eV below one group's measured value, and the barrier for holes is 0.31 eV above what follows from that group's gap of the insulator. This design may miss by another amount.", "this_stack": {"electron_barrier_ev": 2.488, "hole_barrier_ev": 2.813, "r2scan_gap_at_one_k_point_ev": 0.34}, "mean_of_all_stacks": {"electron_barrier_ev": 2.168, "hole_barrier_ev": 3.132, "percent_with_a_gap": 100.0}, "partly_crystallised": false, "strongest_bragg_peak_of_the_cations": 0.211, "mean_atom_of_the_channel_faces": {"bonds_to_insulator_anions": 1.875, "bonds_to_insulator_cations": 0.0, "bonds_along_the_face": 0.125, "share_with_under_four_bonds": 0.0}, "largest_force_left_ev_angstrom": 0.112, "quench_ps": 13.8, "structure_from_learned_potential": {"lattice_angstrom": [[10.99, 0.0, 0.0], [0.0, 10.99, 0.0], [0.0, 0.0, 31.775]], "sites_fractional": [["Si", 0.0039, 0.0068, 0.4352], ["Si", 0.2249, 0.2043, 0.4357], ["Si", 0.9657, 0.478, 0.4298], ["Si", 0.2653, 0.7788, 0.4328], ["Si", 0.4744, 0.987, 0.4355], ["Si", 0.7621, 0.2666, 0.4289], ["Si", 0.5564, 0.5421, 0.4296], ["Si", 0.7154, 0.706, 0.4321], ["Ge", 0.1251, 0.3666, 0.3942], ["Si", 0.373, 0.1215, 0.3887], ["Ge", 0.1172, 0.8732, 0.3893], ["Si", 0.3807, 0.6284, 0.3937], ["Ge", 0.6244, 0.3777, 0.3858], ["Si", 0.8734, 0.1218, 0.39], ["Ge", 0.6215, 0.8715, 0.3938], ["Si", 0.8689, 0.6239, 0.387], ["Si", 0.9996, 0.2471, 0.3469], ["Ge", 0.2472, 0.9985, 0.345], ["Si", 0.9967, 0.7477, 0.3458], ["Ge", 0.2528, 0.4992, 0.3495], ["Si", 0.4953, 0.2492, 0.3461], ["Ge", 0.7473, 0.9967, 0.3473], ["Si", 0.4982, 0.7501, 0.3469], ["Ge", 0.751, 0.5003, 0.3423], ["Si", 0.1236, 0.1264, 0.3026], ["Si", 0.3764, 0.3736, 0.3026], ["Si", 0.1236, 0.6264, 0.3026], ["Si", 0.3764, 0.8736, 0.3026], ["Si", 0.6236, 0.1264, 0.3026], ["Si", 0.8764, 0.3736, 0.3026], ["Si", 0.6236, 0.6264, 0.3026], ["Si", 0.8764, 0.8736, 0.3026], ["Si", 0.9986, 0.0014, 0.2604], ["Si", 0.2514, 0.2486, 0.2604], ["Si", 0.9986, 0.5014, 0.2604], ["Si", 0.2514, 0.7486, 0.2604], ["Si", 0.4986, 0.0014, 0.2604], ["Si", 0.7514, 0.2486, 0.2604], ["Si", 0.4986, 0.5014, 0.2604], ["Si", 0.7514, 0.7486, 0.2604], ["Ge", 0.1236, 0.3736, 0.2171], ["Si", 0.3764, 0.1264, 0.2171], ["Ge", 0.1236, 0.8736, 0.2171], ["Si", 0.3764, 0.6264, 0.2171], ["Ge", 0.6236, 0.3736, 0.2171], ["Si", 0.8764, 0.1264, 0.2171], ["Ge", 0.6236, 0.8736, 0.2171], ["Si", 0.8764, 0.6264, 0.2171], ["Si", 0.9986, 0.2486, 0.1729], ["Ge", 0.2514, 0.0014, 0.1729], ["Si", 0.9986, 0.7486, 0.1729], ["Ge", 0.2514, 0.5014, 0.1729], ["Si", 0.4986, 0.2486, 0.1729], ["Ge", 0.7514, 0.0014, 0.1729], ["Si", 0.4986, 0.7486, 0.1729], ["Ge", 0.7514, 0.5014, 0.1729], ["Si", 0.1236, 0.1264, 0.1297], ["Si", 0.3764, 0.3736, 0.1297], ["Si", 0.1236, 0.6264, 0.1297], ["Si", 0.3764, 0.8736, 0.1297], ["Si", 0.6236, 0.1264, 0.1297], ["Si", 0.8764, 0.3736, 0.1297], ["Si", 0.6236, 0.6264, 0.1297], ["Si", 0.8764, 0.8736, 0.1297], ["Si", 0.9995, 0.9964, 0.0875], ["Si", 0.2621, 0.2439, 0.0877], ["Si", 0.0032, 0.4958, 0.0865], ["Si", 0.2637, 0.7407, 0.0873], ["Si", 0.5054, 0.9964, 0.0835], ["Si", 0.7593, 0.2424, 0.0873], ["Si", 0.502, 0.4983, 0.0858], ["Si", 0.7567, 0.7479, 0.0852], ["Ge", 0.1347, 0.3653, 0.0459], ["Si", 0.3937, 0.1363, 0.0405], ["Ge", 0.1316, 0.8662, 0.0488], ["Si", 0.39, 0.625, 0.0388], ["Ge", 0.6314, 0.3656, 0.0454], ["Si", 0.8875, 0.1244, 0.0417], ["Ge", 0.6327, 0.8636, 0.0367], ["Si", 0.8932, 0.6314, 0.0423], ["Si", 0.0433, 0.2194, 0.0013], ["Ge", 0.2442, 0.0109, 0.0078], ["Si", 0.0533, 0.7216, 0.0006], ["Ge", 0.2504, 0.4969, 0.9992], ["Si", 0.5422, 0.2369, 0.9927], ["Ge", 0.7466, 0.0187, 0.9937], ["Si", 0.5381, 0.7136, 0.9893], ["Ge", 0.7509, 0.5071, 0.0044], ["O", 0.6377, 0.1366, 0.7729], ["O", 0.6384, 0.896, 0.7673], ["O", 0.6417, 0.6145, 0.6406], ["O", 0.1468, 0.7567, 0.6251], ["Mg", 0.9568, 0.372, 0.7563], ["Hf", 0.4261, 0.2787, 0.5976], ["O", 0.6672, 0.0948, 0.8632], ["O", 0.0349, 0.0004, 0.6427], ["O", 0.776, 0.6872, 0.7296], ["O", 0.2729, 0.2227, 0.4831], ["O", 0.1647, 0.0715, 0.8101], ["Mg", 0.3887, 0.1151, 0.6836], ["O", 0.3003, 0.8279, 0.7771], ["Mg", 0.9152, 0.4897, 0.5302], ["O", 0.4028, 0.387, 0.7756], ["O", 0.8091, 0.3858, 0.6362], ["Hf", 0.4462, 0.4588, 0.8327], ["O", 0.7336, 0.9038, 0.5665], ["O", 0.2944, 0.4345, 0.9527], ["Hf", 0.9746, 0.6508, 0.7502], ["Mg", 0.2531, 0.3455, 0.7481], ["O", 0.0223, 0.7925, 0.958], ["O", 0.426, 0.2994, 0.8654], ["O", 0.7284, 0.3639, 0.8827], ["O", 0.1767, 0.235, 0.8729], ["O", 0.9619, 0.9487, 0.4795], ["Mg", 0.641, 0.578, 0.7034], ["O", 0.6331, 0.4026, 0.7158], ["Hf", 0.1724, 0.4451, 0.5752], ["Hf", 0.5418, 0.2869, 0.7516], ["Mg", 0.6152, 0.0203, 0.7212], ["Hf", 0.8074, 0.8382, 0.6934], ["O", 0.5683, 0.3675, 0.6215], ["Mg", 0.4185, 0.1545, 0.5175], ["Mg", 0.4361, 0.4905, 0.5236], ["Mg", 0.5491, 0.1982, 0.8963], ["O", 0.9223, 0.5226, 0.794], ["Mg", 0.8209, 0.1396, 0.765], ["Mg", 0.6684, 0.299, 0.6666], ["Mg", 0.7051, 0.7565, 0.6037], ["Mg", 0.7427, 0.7684, 0.7871], ["Hf", 0.6339, 0.7112, 0.8767], ["O", 0.2024, 0.7521, 0.4768], ["O", 0.1408, 0.6211, 0.778], ["O", 0.3179, 0.4921, 0.614], ["O", 0.7857, 0.4387, 0.9556], ["O", 0.9228, 0.1765, 0.8849], ["O", 0.2642, 0.4827, 0.8534], ["O", 0.8583, 0.8058, 0.634], ["Mg", 0.6188, 0.4543, 0.9271], ["O", 0.4749, 0.3189, 0.5359], ["O", 0.3045, 0.921, 0.9673], ["O", 0.498, 0.0459, 0.4797], ["Hf", 0.9907, 0.6947, 0.5983], ["Mg", 0.8322, 0.8529, 0.5161], ["O", 0.263, 0.5001, 0.5244], ["Hf", 0.3982, 0.9015, 0.9156], ["Mg", 0.6338, 0.3458, 0.5074], ["Hf", 0.1727, 0.1092, 0.6103], ["O", 0.2423, 0.2635, 0.5693], ["O", 0.7327, 0.6305, 0.829], ["O", 0.2737, 0.9737, 0.6494], ["Hf", 0.8366, 0.0186, 0.8719], ["Hf", 0.2957, 0.0119, 0.7653], ["Mg", 0.0346, 0.9409, 0.7888], ["O", 0.9783, 0.4995, 0.7124], ["Hf", 0.5884, 0.9866, 0.8192], ["O", 0.7957, 0.9838, 0.9411], ["O", 0.6329, 0.8732, 0.6733], ["O", 0.4273, 0.7654, 0.6223], ["O", 0.916, 0.2573, 0.7088], ["Mg", 0.2786, 0.3588, 0.9], ["Mg", 0.0855, 0.9492, 0.5296], ["Mg", 0.1449, 0.6062, 0.4993], ["O", 0.0669, 0.5154, 0.6293], ["O", 0.8648, 0.3721, 0.44], ["O", 0.7352, 0.8679, 0.8447], ["O", 0.8583, 0.2896, 0.7983], ["O", 0.5543, 0.5598, 0.563], ["O", 0.4108, 0.6248, 0.8046], ["Mg", 0.3204, 0.1421, 0.854], ["O", 0.1319, 0.9715, 0.7341], ["Hf", 0.0988, 0.518, 0.8319], ["Hf", 0.4555, 0.8135, 0.6822], ["O", 0.4218, 0.0691, 0.8999], ["Mg", 0.8695, 0.8271, 0.9358], ["Mg", 0.2893, 0.8562, 0.601], ["O", 0.7636, 0.7396, 0.4777], ["Hf", 0.8907, 0.3371, 0.9137], ["O", 0.9171, 0.0582, 0.8126], ["O", 0.9758, 0.8358, 0.558], ["O", 0.4175, 0.0474, 0.8117], ["Mg", 0.9129, 0.2383, 0.5793], ["Mg", 0.2179, 0.5848, 0.6602], ["Hf", 0.1362, 0.8796, 0.6799], ["O", 0.1419, 0.6142, 0.9847], ["O", 0.532, 0.307, 0.948], ["O", 0.3688, 0.8825, 0.4388], ["O", 0.4965, 0.1208, 0.5801], ["O", 0.1353, 0.1141, 0.9843], ["O", 0.3104, 0.2063, 0.6404], ["O", 0.7695, 0.3838, 0.5457], ["O", 0.3332, 0.1839, 0.7377], ["O", 0.1085, 0.3381, 0.7886], ["O", 0.8261, 0.615, 0.578], ["Mg", 0.3539, 0.7748, 0.8319], ["Mg", 0.1272, 0.2235, 0.5227], ["O", 0.05, 0.6559, 0.8656], ["O", 0.2587, 0.5022, 0.7142], ["Mg", 0.9148, 0.1174, 0.669], ["O", 0.9996, 0.5347, 0.4747], ["O", 0.2699, 0.7478, 0.6956], ["O", 0.0255, 0.3546, 0.5466], ["O", 0.6948, 0.2243, 0.47], ["Hf", 0.9675, 0.3864, 0.6631], ["O", 0.2667, 0.8297, 0.8821], ["O", 0.5612, 0.1777, 0.6933], ["O", 0.9937, 0.294, 0.9618], ["O", 0.5445, 0.5514, 0.8809], ["O", 0.107, 0.1132, 0.4474], ["O", 0.9292, 0.7897, 0.7904], ["O", 0.9919, 0.777, 0.7027], ["O", 0.5045, 0.8431, 0.8584], ["O", 0.2306, 0.9852, 0.5647], ["O", 0.0281, 0.1043, 0.5576], ["O", 0.5199, 0.7726, 0.9418], ["Hf", 0.6964, 0.4854, 0.5932], ["O", 0.6224, 0.5918, 0.9786], ["O", 0.5437, 0.4812, 0.4755], ["O", 0.614, 0.3957, 0.8031], ["O", 0.7809, 0.702, 0.9094], ["O", 0.9759, 0.407, 0.8649], ["O", 0.9579, 0.8841, 0.8828], ["Hf", 0.7751, 0.4342, 0.8261], ["Hf", 0.0466, 0.2087, 0.8322], ["Mg", 0.1059, 0.7888, 0.9018], ["Mg", 0.6556, 0.0499, 0.5879], ["Mg", 0.8977, 0.9633, 0.5968], ["O", 0.8208, 0.0128, 0.7124], ["O", 0.6272, 0.1211, 0.9787], ["O", 0.0384, 0.2446, 0.6308], ["O", 0.8064, 0.1178, 0.6142], ["Hf", 0.3174, 0.6441, 0.7497], ["O", 0.4289, 0.9669, 0.7166], ["Mg", 0.8934, 0.735, 0.8523], ["O", 0.0628, 0.5947, 0.5527], ["O", 0.4856, 0.6658, 0.7159], ["Mg", 0.4686, 0.592, 0.6155]]}, "structure_after_r2scan": {"lattice_angstrom": [[10.99, 0.0, 0.0], [0.0, 10.99, 0.0], [0.0, 0.0, 31.775]], "sites_fractional": [["Si", 0.9979, 0.0084, 0.4347], ["Si", 0.216, 0.209, 0.4374], ["Si", 0.9582, 0.4804, 0.4315], ["Si", 0.2662, 0.7783, 0.4331], ["Si", 0.4675, 0.992, 0.4377], ["Si", 0.7582, 0.2668, 0.4313], ["Si", 0.5524, 0.5451, 0.4308], ["Si", 0.7102, 0.7074, 0.4341], ["Ge", 0.1208, 0.3717, 0.3948], ["Si", 0.3678, 0.1272, 0.3901], ["Ge", 0.1141, 0.8724, 0.3896], ["Si", 0.3802, 0.6286, 0.3929], ["Ge", 0.6197, 0.3793, 0.3871], ["Si", 0.8683, 0.1238, 0.3897], ["Ge", 0.6192, 0.8759, 0.395], ["Si", 0.8641, 0.6277, 0.388], ["Si", 0.9985, 0.2477, 0.3478], ["Ge", 0.2466, 0.9991, 0.3463], ["Si", 0.9955, 0.7458, 0.3461], ["Ge", 0.2518, 0.4997, 0.3494], ["Si", 0.4947, 0.2485, 0.3467], ["Ge", 0.7457, 0.9965, 0.3473], ["Si", 0.4987, 0.752, 0.3476], ["Ge", 0.7499, 0.4994, 0.3436], ["Si", 0.1236, 0.1264, 0.3026], ["Si", 0.3764, 0.3736, 0.3026], ["Si", 0.1236, 0.6264, 0.3026], ["Si", 0.3764, 0.8736, 0.3026], ["Si", 0.6236, 0.1264, 0.3026], ["Si", 0.8764, 0.3736, 0.3026], ["Si", 0.6236, 0.6264, 0.3026], ["Si", 0.8764, 0.8736, 0.3026], ["Si", 0.9986, 0.0014, 0.2604], ["Si", 0.2514, 0.2486, 0.2604], ["Si", 0.9986, 0.5014, 0.2604], ["Si", 0.2514, 0.7486, 0.2604], ["Si", 0.4986, 0.0014, 0.2604], ["Si", 0.7514, 0.2486, 0.2604], ["Si", 0.4986, 0.5014, 0.2604], ["Si", 0.7514, 0.7486, 0.2604], ["Ge", 0.1236, 0.3736, 0.2171], ["Si", 0.3764, 0.1264, 0.2171], ["Ge", 0.1236, 0.8736, 0.2171], ["Si", 0.3764, 0.6264, 0.2171], ["Ge", 0.6236, 0.3736, 0.2171], ["Si", 0.8764, 0.1264, 0.2171], ["Ge", 0.6236, 0.8736, 0.2171], ["Si", 0.8764, 0.6264, 0.2171], ["Si", 0.9986, 0.2486, 0.1729], ["Ge", 0.2514, 0.0014, 0.1729], ["Si", 0.9986, 0.7486, 0.1729], ["Ge", 0.2514, 0.5014, 0.1729], ["Si", 0.4986, 0.2486, 0.1729], ["Ge", 0.7514, 0.0014, 0.1729], ["Si", 0.4986, 0.7486, 0.1729], ["Ge", 0.7514, 0.5014, 0.1729], ["Si", 0.1236, 0.1264, 0.1297], ["Si", 0.3764, 0.3736, 0.1297], ["Si", 0.1236, 0.6264, 0.1297], ["Si", 0.3764, 0.8736, 0.1297], ["Si", 0.6236, 0.1264, 0.1297], ["Si", 0.8764, 0.3736, 0.1297], ["Si", 0.6236, 0.6264, 0.1297], ["Si", 0.8764, 0.8736, 0.1297], ["Si", 0.9952, 0.9998, 0.0882], ["Si", 0.2571, 0.2477, 0.0885], ["Si", 0.9995, 0.4987, 0.0874], ["Si", 0.2582, 0.7454, 0.0878], ["Si", 0.5016, 0.9996, 0.0841], ["Si", 0.7553, 0.2462, 0.0879], ["Si", 0.4971, 0.5029, 0.0869], ["Si", 0.7527, 0.7511, 0.0862], ["Ge", 0.1285, 0.3694, 0.0471], ["Si", 0.3863, 0.14, 0.0418], ["Ge", 0.1246, 0.8705, 0.0494], ["Si", 0.3828, 0.63, 0.0402], ["Ge", 0.6253, 0.3714, 0.0474], ["Si", 0.882, 0.129, 0.0427], ["Ge", 0.6274, 0.8674, 0.0379], ["Si", 0.8868, 0.6344, 0.0439], ["Si", 0.0348, 0.2263, 0.0025], ["Ge", 0.2356, 0.0171, 0.0096], ["Si", 0.0418, 0.7267, 0.002], ["Ge", 0.2427, 0.5036, 0.0019], ["Si", 0.5332, 0.2437, 0.9963], ["Ge", 0.7388, 0.0248, 0.9968], ["Si", 0.5276, 0.7208, 0.9918], ["Ge", 0.7418, 0.514, 0.0072], ["O", 0.6207, 0.1522, 0.777], ["O", 0.6119, 0.912, 0.7702], ["O", 0.6171, 0.6332, 0.6403], ["O", 0.1238, 0.7776, 0.6259], ["Mg", 0.9362, 0.3872, 0.758], ["Hf", 0.4064, 0.2906, 0.5984], ["O", 0.6433, 0.1055, 0.8676], ["O", 0.0099, 0.0191, 0.6445], ["O", 0.7531, 0.706, 0.7303], ["O", 0.2522, 0.2287, 0.4861], ["O", 0.139, 0.0822, 0.8132], ["Mg", 0.3624, 0.1358, 0.6873], ["O", 0.2809, 0.8394, 0.7791], ["Mg", 0.8942, 0.5087, 0.5327], ["O", 0.3839, 0.3802, 0.7794], ["O", 0.783, 0.407, 0.639], ["Hf", 0.4232, 0.4675, 0.8355], ["O", 0.7144, 0.9199, 0.566], ["O", 0.284, 0.4371, 0.9557], ["Hf", 0.9537, 0.6668, 0.7512], ["Mg", 0.2303, 0.3569, 0.75], ["O", 0.0044, 0.7952, 0.9595], ["O", 0.4022, 0.3105, 0.8696], ["O", 0.7178, 0.3823, 0.8854], ["O", 0.1524, 0.2444, 0.876], ["O", 0.9521, 0.9579, 0.4797], ["Mg", 0.6193, 0.6, 0.7035], ["O", 0.6208, 0.4265, 0.7191], ["Hf", 0.1514, 0.4653, 0.5785], ["Hf", 0.5368, 0.3092, 0.7561], ["Mg", 0.5907, 0.0359, 0.7241], ["Hf", 0.7851, 0.8553, 0.6938], ["O", 0.5451, 0.3803, 0.6234], ["Mg", 0.3958, 0.1548, 0.5207], ["Mg", 0.4177, 0.4947, 0.5228], ["Mg", 0.5219, 0.2061, 0.8994], ["O", 0.9025, 0.5383, 0.7955], ["Mg", 0.802, 0.1539, 0.7663], ["Mg", 0.6435, 0.3191, 0.6696], ["Mg", 0.6863, 0.7712, 0.6023], ["Mg", 0.7189, 0.7838, 0.7877], ["Hf", 0.6127, 0.7208, 0.8775], ["O", 0.2038, 0.7484, 0.4766], ["O", 0.1191, 0.6391, 0.7793], ["O", 0.2925, 0.5167, 0.6172], ["O", 0.7749, 0.4444, 0.9589], ["O", 0.9014, 0.1873, 0.8876], ["O", 0.242, 0.4948, 0.8562], ["O", 0.8344, 0.8235, 0.6343], ["Mg", 0.607, 0.4637, 0.929], ["O", 0.4573, 0.323, 0.5363], ["O", 0.2907, 0.9221, 0.9699], ["O", 0.4843, 0.053, 0.4821], ["Hf", 0.9696, 0.7132, 0.5996], ["Mg", 0.8174, 0.8655, 0.5167], ["O", 0.2448, 0.5091, 0.5272], ["Hf", 0.3795, 0.9068, 0.9169], ["Mg", 0.619, 0.3468, 0.5089], ["Hf", 0.1502, 0.1304, 0.6132], ["O", 0.2204, 0.2839, 0.5726], ["O", 0.7118, 0.6438, 0.83], ["O", 0.2474, 0.9941, 0.6513], ["Hf", 0.8139, 0.0299, 0.8737], ["Hf", 0.2674, 0.0256, 0.767], ["Mg", 0.0089, 0.9538, 0.7909], ["O", 0.96, 0.5143, 0.7145], ["Hf", 0.5641, 0.0019, 0.8216], ["O", 0.7798, 0.9917, 0.9437], ["O", 0.6093, 0.8929, 0.6764], ["O", 0.4059, 0.7897, 0.6229], ["O", 0.8891, 0.2739, 0.7108], ["Mg", 0.2529, 0.3702, 0.9022], ["Mg", 0.0639, 0.9733, 0.532], ["Mg", 0.1286, 0.615, 0.5009], ["O", 0.0414, 0.5356, 0.6317], ["O", 0.8621, 0.3709, 0.4414], ["O", 0.7119, 0.8812, 0.8468], ["O", 0.839, 0.304, 0.8006], ["O", 0.5281, 0.5696, 0.5636], ["O", 0.3868, 0.6309, 0.806], ["Mg", 0.2958, 0.1516, 0.8567], ["O", 0.1045, 0.9738, 0.7374], ["Hf", 0.0794, 0.5322, 0.8322], ["Hf", 0.432, 0.8339, 0.6834], ["O", 0.3971, 0.0765, 0.903], ["Mg", 0.8506, 0.8332, 0.9373], ["Mg", 0.2664, 0.8787, 0.6021], ["O", 0.7553, 0.7406, 0.4803], ["Hf", 0.8795, 0.348, 0.9156], ["O", 0.8929, 0.0714, 0.815], ["O", 0.957, 0.8553, 0.5594], ["O", 0.3936, 0.0629, 0.8131], ["Mg", 0.8865, 0.2586, 0.5801], ["Mg", 0.1944, 0.5998, 0.6635], ["Hf", 0.1111, 0.8959, 0.681], ["O", 0.1315, 0.6188, 0.9879], ["O", 0.5245, 0.3126, 0.9515], ["O", 0.3688, 0.8817, 0.4402], ["O", 0.4729, 0.129, 0.583], ["O", 0.1264, 0.12, 0.9862], ["O", 0.2914, 0.2249, 0.6423], ["O", 0.7497, 0.3945, 0.5485], ["O", 0.2731, 0.1871, 0.7371], ["O", 0.0872, 0.3543, 0.7917], ["O", 0.8041, 0.6299, 0.5789], ["Mg", 0.3321, 0.7835, 0.8335], ["Mg", 0.1076, 0.2461, 0.5263], ["O", 0.026, 0.6666, 0.8669], ["O", 0.2409, 0.516, 0.7174], ["Mg", 0.8896, 0.1352, 0.6702], ["O", 0.9857, 0.5403, 0.4763], ["O", 0.2461, 0.7644, 0.6966], ["O", 0.0036, 0.3749, 0.5502], ["O", 0.6925, 0.2267, 0.4731], ["Hf", 0.9419, 0.4042, 0.665], ["O", 0.2461, 0.8372, 0.8843], ["O", 0.5358, 0.2002, 0.6992], ["O", 0.9854, 0.304, 0.9636], ["O", 0.5241, 0.5602, 0.8832], ["O", 0.1039, 0.1109, 0.444], ["O", 0.9051, 0.8035, 0.792], ["O", 0.9682, 0.7895, 0.7026], ["O", 0.4822, 0.8526, 0.8603], ["O", 0.2109, 0.0103, 0.5657], ["O", 0.0045, 0.1251, 0.5595], ["O", 0.5031, 0.7795, 0.9448], ["Hf", 0.6713, 0.5005, 0.5943], ["O", 0.612, 0.5991, 0.982], ["O", 0.5346, 0.4851, 0.4767], ["O", 0.596, 0.4132, 0.8076], ["O", 0.7572, 0.7111, 0.9111], ["O", 0.9622, 0.4189, 0.8669], ["O", 0.9351, 0.8946, 0.8848], ["Hf", 0.7598, 0.45, 0.8288], ["Hf", 0.0244, 0.2219, 0.8343], ["Mg", 0.0836, 0.8002, 0.9021], ["Mg", 0.6349, 0.0638, 0.5882], ["Mg", 0.8772, 0.9825, 0.5976], ["O", 0.7992, 0.0279, 0.7145], ["O", 0.6156, 0.1251, 0.9852], ["O", 0.0155, 0.263, 0.6337], ["O", 0.7826, 0.1348, 0.6153], ["Hf", 0.2974, 0.6626, 0.7508], ["O", 0.4052, 0.9847, 0.7186], ["Mg", 0.871, 0.7481, 0.8528], ["O", 0.0444, 0.6147, 0.5541], ["O", 0.4644, 0.6869, 0.7174], ["Mg", 0.4423, 0.6166, 0.6146]]}, "definitions": "The barrier for holes is the channel's valence edge less the insulator's, and that for electrons is the insulator's conduction edge less the channel's. By our own rule, the glass's valence edge passes over one filled level for every 20 anions, which in oxides usually puts it 0.2 to 0.7 eV under the highest, and with nitrogen can put it further. Its conduction edge passes over up to as many empty levels that are spread over fewer than ten atoms.", "run_times": ["r²SCAN and HSE06 on the channel's crystal in our DFT code (8 atoms): 120 s on 16 vCPUs (Intel Xeon).", "melt, quench and vibrations of the glass with PET-MAD, 6 runs (113 atoms): 3,678 to 3,972 s each on 4 vCPUs (AMD EPYC).", "r²SCAN relaxation of the glass in our DFT code, 6 runs (113 atoms): 161 to 482 s each on 16 vCPUs (AMD EPYC, Intel Xeon).", "levels of the glass in our DFT code, once with HSE06 and twice with dielectric-dependent PBE0, 6 runs (113 atoms): 420 to 601 s each on 16 vCPUs (AMD EPYC).", "melt and quench of the insulator on the channel with PET-MAD, 10 runs (236 atoms): 1,107 to 2,541 s each on 16 vCPUs (AMD EPYC).", "r²SCAN relaxation of the stack in our DFT code, 10 runs (236 atoms): 178 to 485 s each on 16 vCPUs (AMD EPYC, Intel Xeon)."]}